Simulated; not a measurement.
{"material": "amorphous HfO₂", "defect": "F in place of O", "method": "These results are calculated by density functional theory, in the hybrid HSE06 unless a key names another functional. The film is modelled by 6 periodic cells, with no surface, which were chosen from 12 for a low energy and a wide gap. First the learned potential PET-MAD-S 1.6 quenched them from the melt at about 70 K/ps, with springs to keep hot anions from pairing. r²SCAN then aged each by keeping whichever of over 100 local disturbances lowered it, and r²SCAN+rVV10 relaxed it to zero stress. Plain r²SCAN then relaxed its atoms once more. Each site is a random O atom of a cell. The film only relaxes about the defect, and isn't melted or annealed with it, so an impurity that was there during growth may be bonded otherwise. Our plane-wave PAW DFT code relaxed each charge at fixed volume and spin, first in r²SCAN (500 eV) from distorted starts and from the neighbouring charges' structures, and then in HSE06 (450 eV) from the best of those, at Γ. Spin–orbit coupling and zero-point motion are left out. Charged cells have Kumagai and Oba's correction, and vertical levels that of Gake et al., both in our own code, with the film's dielectric constants from perturbation theory in r²SCAN, at Γ in one to three of its cells.", "known_error": "In our tests, mostly on vacancies, H and main-group guests in oxides and nitrides, a site's thermodynamic level in HSE06 moved by 0.05 eV in VASP at the same structures (root mean square), by 0.2 in a cell four times as large, and by 0.2 with 60% more starts, which moved a mean of six sites by 0.1. Most hardly moved, and a few by 1 eV or more. Those starts moved HSE06's vertical levels by 0.4 eV, and formation energies in both HSE06 and r²SCAN by 0.2, apart from two sites in Si₃N₄. Where we compared them, HSE06's gaps of such cells lay from about 1.5 eV under measured ones (SiO₂ and AlN) to about 1 over (Nb₂O₅), so whether a level near an edge is in a real film's gap isn't settled.", "check_against_measurements": "In HSE06, eleven vertical levels in amorphous oxides were 0.9 eV from measured absorption, photoemission and detrapping energies (root mean square), which misses our bar of 0.6, though an absorption also has the attraction that these leave out. The error in a change was 1.2 eV, against 2.1 for predicting none. HSE06's thermodynamic levels in two silicate glasses failed against redox potentials in melts: under 80% of pairs were in order, and changes were worse than predicting none. A melt compensates each charge and these cells don't, and the errors follow the defect's charge, by about 1 eV for each unit.", "definitions": "A level is the Fermi level at which two relaxed charges are equal in energy, whatever barrier lies between them. A vertical level keeps the atoms of its first charge, and has no attraction between electron and hole. Each method's edges are its own highest filled and lowest empty levels of the same cell with nothing added. They can be tail states, and they and the film's own traps can lie on the miscoordinated atoms that a fast quench leaves. U is the level at which a charge gains an electron less that at which it loses one. It is given only at sites where every carrier is on or beside the defect, so its mean needn't be the difference of the mean levels. A carrier counts as spread if under about half of it lies in a sphere of 15 atoms' volume. So small a cell can't hold a shallow, hydrogen-like state. A state with no unpaired electron is spin-restricted. Each method has its own state of each charge, which is the lowest that it found, except that one with a spread carrier has to be 0.7 eV lower to count, and one with a carrier trapped elsewhere 0.5 eV. Charges that weren't tried can be lower, as the film itself can trap further carriers. A bond is any contact within 0.45 Å of the covalent radii's sum that no third atom bridges at over 80°. Formation energies have the Fermi level at the method's own valence edge, and exchange atoms with F₂ molecules and O₂ molecules. They leave out what the glass itself gained, where undoing the defect shows a gain. An atom's spin or share is that in its Voronoi cell.", "charges_tried": ["+1", "0", "−1"], "site": "6 of 6", "place_angstrom": [9.69, 5.17, 2.56], "bonds_of_the_O_that_was_there_in_r2scan": "Hf at 1.95, Hf at 2.04, Hf at 2.09 Å", "the_host_cells_atoms_by_number_of_bonds_in_r2scan": {"Hf": {"5": 1, "6": 12, "7": 19, "8": 4}, "O": {"2": 3, "3": 42, "4": 25, "5": 2}}, "structure_before_relaxing_made_from_the_r2scan_host": {"lattice_angstrom": [[11.318, 0.218, -0.187], [0.216, 10.967, -0.018], [-0.187, -0.018, 10.689]], "positions_angstrom": {"Hf1": [10.1, 7.27, 6.88], "Hf2": [10.08, 7.34, -0.16], "Hf3": [4.22, 4.71, 1.27], "Hf4": [3.18, 8.56, 7.41], "Hf5": [4.3, 5.72, 5.97], "Hf6": [0.74, 1.91, 9.26], "Hf7": [3.31, 7.65, 10.53], "Hf8": [9.92, 6.94, 3.65], "Hf9": [4.31, 1.42, 3.61], "Hf10": [8.03, 4.73, 6.18], "Hf11": [7.99, 10.23, 10.1], "Hf12": [1.18, 5.61, 9.34], "Hf13": [7.8, 1.91, 4.42], "Hf14": [5.63, 3.45, 8.88], "Hf15": [8.94, 9.8, 5.06], "Hf16": [10.22, 3.78, 3.94], "Hf17": [-0.33, 9.79, 8.67], "Hf18": [8.78, 4.35, 9.51], "Hf19": [6.71, 10.39, 2.45], "Hf20": [6.57, 7.14, 8.35], "Hf21": [2.04, 3.28, 3.38], "Hf22": [1.45, 6.5, 2.17], "Hf23": [1.15, 5.49, 5.66], "Hf24": [7.9, 4.55, 2.11], "Hf25": [3.75, 8.6, 3.21], "Hf26": [6.62, 7.55, 4.53], "Hf27": [10.22, 2.08, 1.03], "Hf28": [1.9, 0.21, 1.03], "Hf29": [3.78, 1.9, 6.77], "Hf30": [4.54, -0.04, 9.56], "Hf31": [0.54, 1.5, 5.99], "Hf32": [6.94, 7.34, 1.05], "Hf33": [6.18, 10.42, 6.59], "Hf34": [1.08, 9.06, 5.13], "Hf35": [10.05, 9.96, 1.89], "Hf36": [8.76, 1.84, 7.6], "O37": [3.11, 9.21, 5.15], "O38": [9.78, 5.43, 5.28], "O39": [1.72, 8.12, 3.36], "O40": [7.88, 0.41, 6.14], "O41": [3.01, 9.28, 1.21], "O42": [3.91, 9.16, 9.28], "O43": [-0.02, 0.03, 1.91], "O44": [1.46, 3.71, 9.03], "O45": [4.67, 6.93, 7.61], "O46": [5.22, 1.12, 5.49], "O47": [6.82, 5.11, 8.75], "O48": [8.09, 9.11, 1.48], "O49": [5.84, 8.35, 2.53], "O50": [0.67, 3.43, 5.29], "O51": [7.43, 2.56, 8.99], "O52": [6.85, 9.63, 4.55], "O53": [2.89, 4.73, 4.82], "O54": [10.83, 1.2, 7.48], "O55": [6.56, 8.44, 6.69], "O56": [8.64, 3.49, 0.59], "O57": [6.64, 10.46, 8.54], "O58": [4.18, 3.32, 2.84], "O59": [8.41, 6.46, 7.53], "O60": [6.31, 1.42, 3.07], "O61": [10.65, 7.96, 8.67], "O62": [4.65, 7.15, 4.48], "O63": [10.56, 7.67, 1.81], "O64": [8.84, 0.55, 0.82], "O65": [4.28, 10.51, 7.26], "O66": [7.81, 4.04, 4.18], "O67": [8.43, 6.07, 0.42], "O68": [6.09, 5.48, 1.71], "O69": [6.28, 10.68, 0.41], "O70": [13.85, 1.58, 2.38], "O71": [8.97, 2.56, 2.78], "O72": [8.68, 7.77, 5.19], "O73": [9.27, 3.87, 7.57], "O74": [4.69, 10.48, 3.01], "O75": [0.48, 5.53, 3.71], "O76": [0.31, 5.68, 7.47], "O77": [3.1, 5.57, 10.33], "O78": [8.67, 10.98, 3.39], "O79": [-0.68, 5.29, -0.74], "O80": [1.95, 1.55, 7.47], "O81": [4.43, 3.86, 7.11], "O82": [10.03, 2.55, 9.59], "O83": [2.17, 4.61, 1.87], "O84": [4.95, 3.51, 10.67], "O85": [4.87, 1.65, 8.45], "O86": [10.4, 9.15, 3.78], "O87": [9.76, 2.22, 5.3], "O88": [2.78, 1.97, 4.98], "O89": [3.51, 6.84, 1.9], "O90": [2.57, 6.8, 6.28], "O91": [0.65, 10.94, 4.84], "O92": [10.21, 9.42, -0.15], "O93": [1.0, 6.91, 0.3], "O94": [5.38, 7.29, 10.3], "O95": [8.98, 0.03, 8.69], "O96": [7.32, 2.83, 6.29], "O97": [11.37, 7.46, 5.24], "O98": [12.01, 2.19, 11.05], "O99": [2.2, 7.41, 8.86], "O100": [10.13, 9.39, 6.61], "O101": [0.15, 2.76, 2.81], "O102": [7.8, 8.15, 9.74], "O103": [3.03, 0.9, 10.38], "O104": [7.86, 6.76, 3.06], "O105": [1.33, 9.34, 7.2], "O106": [0.72, -0.22, 9.83], "O107": [6.39, 5.84, 5.77], "F108": [9.69, 5.17, 2.56]}}, "gap_in_hse06_ev": 5.61, "gap_in_r2scan_ev": 4.49, "levels": [{"charges": "+1/0", "above_valence_edge_in_hse06_ev": 5.15, "below_conduction_edge_in_hse06_ev": 0.46, "above_valence_edge_in_r2scan_ev": 4.32, "notes_on_hse06": ["Here the spin changes on the atoms beside the F, and hardly on the F itself."]}, {"charges": "0/−1", "above_valence_edge_in_hse06_ev": 5.0, "below_conduction_edge_in_hse06_ev": 0.62, "above_valence_edge_in_r2scan_ev": 4.2, "notes_on_hse06": ["Here the spin changes on the atoms beside the F, and hardly on the F itself."]}, {"charges": "+1/−1", "above_valence_edge_in_hse06_ev": 5.07, "below_conduction_edge_in_hse06_ev": 0.54, "above_valence_edge_in_r2scan_ev": 4.26}], "vertical_levels": [{"from_charge": "0", "to_charge": "+1", "above_valence_edge_in_hse06_ev": 3.35, "below_conduction_edge_in_hse06_ev": 2.26}, {"from_charge": "−1", "to_charge": "0", "above_valence_edge_in_hse06_ev": 4.03, "below_conduction_edge_in_hse06_ev": 1.58}], "u_by_charge_in_hse06_ev": {"0": -0.15}, "states_in_hse06": [{"charge": "+1", "unpaired_electrons": 0, "lowest_of_the_charges_tried_at_fermi_levels": "below 5.07 eV", "formation_energy_in_hse06_ev": -3.83, "formation_energy_in_r2scan_ev": -3.13, "correction_included_in_hse06_ev": 0.06, "bonds_of_the_added_F": "Hf at 2.06, Hf at 2.18 Å", "unpaired_electrons_tried_in_either_method": [0], "starts": {"HSE06": 1, "r²SCAN": 9}, "largest_force_ev_per_angstrom": 0.039, "relaxed_positions_of_atoms_that_moved_over_0.15_angstrom": {"Hf2": [10.0, 7.42, -0.27], "Hf13": [7.76, 1.81, 4.53], "Hf14": [5.59, 3.47, 9.1], "Hf16": [10.05, 3.77, 3.83], "Hf24": [7.13, 3.48, 1.99], "Hf32": [6.97, 7.1, 1.28], "O38": [9.66, 5.39, 5.17], "O48": [8.09, 9.04, 1.32], "O50": [0.59, 3.42, 5.14], "O57": [6.66, 10.66, 8.52], "O60": [6.35, 1.62, 2.89], "O66": [7.67, 3.87, 4.13], "O67": [8.38, 6.23, 0.09], "O68": [6.17, 5.35, 1.98], "O71": [8.9, 2.42, 2.74], "O75": [0.32, 5.5, 3.63], "O77": [3.34, 5.44, 10.31], "O84": [5.41, 3.46, 11.1], "O85": [4.69, 1.77, 8.6], "O93": [1.29, 6.94, 0.27], "O94": [5.51, 7.28, 10.4], "O99": [2.33, 7.31, 8.82], "O101": [0.04, 2.87, 2.68], "O102": [8.01, 8.33, 9.37], "O103": [3.17, 0.85, 10.59], "O104": [7.91, 7.05, 3.17], "F108": [9.38, 5.2, 2.5]}}, {"charge": "0", "unpaired_electrons": 1, "carriers": "on or beside the defect", "formation_energy_in_hse06_ev": 1.32, "formation_energy_in_r2scan_ev": 1.2, "bonds_of_the_added_F": "Hf at 2.09, Hf at 2.23, Hf at 2.39 Å", "atoms_with_most_spin": [{"atom": "Hf24", "spin": 0.48, "from_the_added_atom_angstrom": 2.4, "bonds": "O at 2.00, O at 2.11, O at 2.21, O at 2.23, O at 2.28, F at 2.39 Å"}, {"atom": "Hf32", "spin": 0.17, "from_the_added_atom_angstrom": 3.3, "bonds": "O at 2.04, O at 2.08, O at 2.10, O at 2.11, O at 2.14, O at 2.27 Å"}], "unpaired_electrons_tried_in_either_method": [1], "starts": {"HSE06": 1, "r²SCAN": 15}, "largest_force_ev_per_angstrom": 0.047, "relaxed_positions_of_atoms_that_moved_over_0.15_angstrom": {"Hf2": [10.0, 7.45, -0.31], "Hf3": [4.17, 4.78, 1.44], "Hf14": [5.65, 3.48, 9.12], "Hf24": [7.35, 3.97, 1.95], "Hf32": [6.98, 7.07, 1.28], "O47": [6.78, 5.04, 8.58], "O48": [8.09, 9.05, 1.31], "O56": [8.74, 3.63, 0.55], "O57": [6.65, 10.72, 8.53], "O61": [10.8, 7.97, 8.64], "O63": [10.57, 7.55, 1.72], "O67": [8.36, 6.26, -0.08], "O68": [5.94, 5.52, 2.19], "O70": [13.75, 1.52, 2.47], "O75": [0.3, 5.49, 3.64], "O77": [3.33, 5.43, 10.34], "O84": [5.58, 3.65, 11.13], "O85": [4.68, 1.81, 8.65], "O93": [1.3, 6.94, 0.27], "O94": [5.52, 7.24, 10.38], "O99": [2.35, 7.29, 8.83], "O101": [0.05, 2.86, 2.71], "O102": [8.02, 8.39, 9.33], "O103": [3.18, 0.85, 10.62], "O104": [7.93, 7.04, 3.17], "F108": [9.36, 5.17, 2.49]}}, {"charge": "−1", "unpaired_electrons": 0, "carriers": "on or beside the defect", "lowest_of_the_charges_tried_at_fermi_levels": "above 5.07 eV", "formation_energy_in_hse06_ev": 6.32, "formation_energy_in_r2scan_ev": 5.39, "correction_included_in_hse06_ev": 0.08, "bonds_of_the_added_F": "Hf at 2.08, Hf at 2.22, Hf at 2.45 Å", "other_minima": [{"uncorrected_energy_over_this_in_hse06_ev": -0.37, "unpaired_electrons": 0, "carriers": "some trapped elsewhere in the film"}, {"uncorrected_energy_over_this_in_hse06_ev": -0.03, "unpaired_electrons": 2, "carriers": "some trapped elsewhere in the film"}], "unpaired_electrons_tried_in_either_method": [0, 2], "starts": {"HSE06": 3, "r²SCAN": 24}, "largest_force_ev_per_angstrom": 0.026, "relaxed_positions_of_atoms_that_moved_over_0.15_angstrom": {"Hf2": [10.04, 7.46, -0.32], "Hf3": [4.16, 4.75, 1.45], "Hf14": [5.65, 3.48, 9.11], "Hf20": [6.66, 7.11, 8.47], "Hf24": [7.31, 4.07, 1.95], "Hf32": [7.0, 6.93, 1.28], "O47": [6.79, 5.02, 8.53], "O48": [8.13, 9.05, 1.3], "O56": [8.75, 3.63, 0.56], "O57": [6.65, 10.75, 8.52], "O58": [4.1, 3.18, 2.84], "O60": [6.25, 1.28, 3.13], "O61": [10.81, 7.98, 8.62], "O67": [8.38, 6.32, -0.22], "O68": [5.82, 5.5, 2.29], "O70": [13.74, 1.49, 2.48], "O75": [0.32, 5.51, 3.65], "O77": [3.28, 5.43, 10.35], "O84": [5.55, 3.68, 11.11], "O85": [4.67, 1.81, 8.67], "O93": [1.24, 6.93, 0.26], "O94": [5.52, 7.17, 10.38], "O99": [2.35, 7.31, 8.84], "O101": [0.07, 2.86, 2.72], "O102": [8.03, 8.44, 9.28], "O103": [3.18, 0.84, 10.63], "O104": [7.95, 7.02, 3.17], "F108": [9.43, 5.18, 2.49]}}]}